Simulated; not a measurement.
{"formula": "Gd2ZnPo2O6(SO4)2", "space_group": "P-1", "property": "relaxed structure and formation energy", "method": {"name": "r²SCAN", "program": "our DFT code", "known_error": "On oxides and halides in our tests, it missed measured formation enthalpies by 0.07 eV per atom and volumes by 1% on average."}, "notes": ["DFT took every step of the relaxation. No distortion of lower symmetry was looked for, except any that an order of spins or orbitals brings, so the crystal may be unstable against one.", "The values with spin–orbit coupling rest on a further run, with no atom moved and the spins started along c. All the others leave it out. In our tests on six compounds, our DFT code and VASP differed by 0.01 eV per atom on average in the coupling's effect on the formation energy.", "The hull is built from a list of measured and predicted phases of these elements, in the same method. Most of those were relaxed by a learned potential and then loosely by DFT, which in a few left the potential's cell as it was.", "Without spin–orbit coupling, which lowers free atoms of Tl, Pb, Bi and Po, the cohesive energy is too high.", "The density takes Po's mass number as 209.", "A label such as O1 counts that element's sites, in the structure's order.", "Our list of phases has no other structure of this formula, so none was compared.", "Nearly all the compounds of Po from which the hull is built are copies of like elements' compounds, so a missing competing phase is likelier than usual.", "Polonium has no stable isotope, so this crystal is radioactive.", "Without spin–orbit coupling, the gap in r²SCAN of a compound of Pb, Bi or Po can be far wider than the real one, as it is in PbTe and Bi₂Te₃.", "With spin–orbit coupling a gap in r²SCAN is usually too narrow, so it needn't be nearer the real one than the gap without.", "r²SCAN can choose the wrong magnetic order, or give one to a crystal that really has none."], "caution": "Some of these results are doubtful; see the notes after them.", "values": {"formation_energy_eV_per_atom": -2.022, "energy_above_hull_meV_per_atom": 0, "cohesive_energy_eV_per_atom": 4.86, "band_gap_eV": 4.17, "gap_is_direct": false, "least_direct_gap_eV": 4.21, "density_g_per_cm3": 6.23, "volume_Å3_per_atom": 13.78, "magnetic_order": "antiferromagnetic", "kind_of_order_is_decided_in_this_method": false, "net_moment_μB_per_formula_unit": 0.0, "formation_energy_with_spin_orbit_eV_per_atom": -1.967, "band_gap_with_spin_orbit_eV": 3.63, "dimensions_of_bonding": 3, "is_polar": false, "nearest_neighbours_Å": {"S–O": 1.48, "Po–O": 2.0, "Zn–O": 2.0, "Gd–O": 2.25}, "neighbours": {"Gd": "8 O at 2.25 to 2.61 Å", "Zn": "6 O (2 at 2.00, 2 at 2.07 and 2 at 2.20 Å) [ZnO₆ octahedron]", "Po": "6 O (3 at 2.00 to 2.04 and 3 at 2.65 to 2.83 Å) [2 more O at 3.26 to 3.27 Å]", "S": "4 O (3 at 1.48 and 1 at 1.49 Å)", "O1": "1 S at 1.48 Å, 1 Gd at 2.57 Å and 1 Po at 2.83 Å", "O2": "1 S at 1.48 Å, 1 Zn at 2.20 Å (S–O–Zn 131°) and 1 Po at 2.81 Å", "O3": "1 S at 1.49 Å and 2 Gd at 2.50 and 2.61 Å", "O4": "1 Zn at 2.00 Å, 2 Po at 2.04 and 2.65 Å and 1 Gd at 2.56 Å", "O5": "1 Po at 2.02 Å and 2 Gd at 2.30 and 2.31 Å", "O6": "1 Po at 2.00 Å, 1 Zn at 2.07 Å and 1 Gd at 2.25 Å", "O7": "1 S at 1.48 Å and 1 Gd at 2.41 Å"}, "shortest_distances_of_other_pairs_Å": {"Zn–Po": 3.13, "Gd–Zn": 3.38, "Gd–Po": 3.52, "Gd–Gd": 3.73, "Po–Po": 3.76}, "lowest_mixture_of_other_formulas": [{"formula": "Gd2(SO4)3", "space_group": "C2/c", "share_of_atoms": 0.405, "formation_energy_eV_per_atom": -2.289, "structure_is_by_analogy": true}, {"formula": "PoO2", "space_group": "Pbca", "share_of_atoms": 0.286, "formation_energy_eV_per_atom": -1.09, "structure_is_by_analogy": true}, {"formula": "Gd2O2(SO4)", "space_group": "C2/c", "share_of_atoms": 0.214, "formation_energy_eV_per_atom": -2.904, "structure_is_by_analogy": true}, {"formula": "ZnO", "space_group": "P6_3mc", "share_of_atoms": 0.095, "formation_energy_eV_per_atom": -1.636, "structure_is_from": "the Materials Project"}], "energy_above_that_mixture_meV_per_atom": -6}, "structure": {"cell": {"a": 5.329, "b": 7.92, "c": 8.123, "alpha": 62, "beta": 73.1, "gamma": 83.75}, "sites": [["Gd", "2i", 0.0633, 0.256, 0.5189], ["Zn", "1a", 0, 0, 0], ["Po", "2i", 0.5111, 0.7325, 0.1372], ["S", "2i", 0.2602, 0.7498, 0.7554], ["O", "2i", 0.1558, 0.5821, 0.7586], ["O", "2i", 0.1424, 0.7583, 0.9399], ["O", "2i", 0.186, 0.9189, 0.5929], ["O", "2i", 0.2608, 0.9416, 0.153], ["O", "2i", 0.2479, 0.5591, 0.3843], ["O", "2i", 0.2625, 0.1913, 0.7498], ["O", "2i", 0.4532, 0.2622, 0.2736]], "relaxed_in": "r²SCAN", "before_relaxation": {"source": "a guess, made by putting other elements into another crystal's structure, with its cell estimated from like compounds, by learned potentials and a fit to DFT's volumes", "space_group": "P-1", "cell": {"a": 5.307, "b": 7.951, "c": 8.205, "alpha": 63.91, "beta": 73.36, "gamma": 85.34}, "sites": [["Gd", "2i", 0.0835, 0.2516, 0.5175], ["Zn", "1a", 0, 0, 0], ["Po", "2i", 0.4798, 0.7269, 0.1621], ["S", "2i", 0.2364, 0.7575, 0.7487], ["O", "2i", 0.1039, 0.5989, 0.7538], ["O", "2i", 0.1348, 0.7755, 0.9259], ["O", "2i", 0.1767, 0.9263, 0.5888], ["O", "2i", 0.2436, 0.9185, 0.1666], ["O", "2i", 0.2524, 0.5604, 0.3933], ["O", "2i", 0.2862, 0.1928, 0.7504], ["O", "2i", 0.4783, 0.2643, 0.2882]]}}, "notes_on_the_results": {"notes": ["The lowest orders that were compared lie within 1 meV per magnetic atom of each other, so in this method the crystal would order only below about 10 K, if at all, unless other pairs of spins couple more strongly.", "Through its 8 O, Gd shares edges with 2 Gd, 1 Zn, 1 Po and 1 S, and corners with 4 Po and 2 S. Through its 6 O, Zn shares edges with 2 Gd and 4 Po, and corners with 2 S. Through its 6 O, Po shares edges with 1 Gd, 2 Zn and 1 Po, and corners with 4 Gd and 2 S. Through its 4 O, S shares an edge with 1 Gd, and corners with 2 Gd, 1 Zn and 2 Po.", "The formation energy is relative to ferromagnetic hcp Gd, hcp Zn, simple cubic Po, orthorhombic S₈ and O₂ molecules.", "The PoO₂ in the mixture lies 73 meV per atom below a measured form, which is in space group Fm-3m (COD 1534201).", "The magnetic order is undecided, since the lowest states are too close to rank with confidence.", "The band gap is indirect, from the zone-boundary point k = (0, 0.5, 0.5) to the zone-boundary point k = (0.5, −0.5, 0). The least direct gap lies at the zone-boundary point k = (0, 0.5, 0.5). Here k is in the reciprocal axes of the conventional cell."]}, "run_times": {"relaxation_and_ground_state": ["Our DFT code, r²SCAN single point, 25 runs (spin-polarised): from 25 s (21 atoms, 45 k-points, light settings) to 4.8 min (21 atoms, 140 k-points) on 16 vCPUs (Intel Xeon), summing to 25 min.", "Our DFT code, r²SCAN relaxation (21 atoms, 45 k-points, spin-polarised, 16 steps): 5.2 min on 16 vCPUs (Intel Xeon).", "Our DFT code, r²SCAN single point with band energies, 3 runs (21 atoms, spin-polarised): from 85 s (36 k-points, bands at 12 k-points) to 5.2 min (140 k-points, bands at 151 k-points) on 16 vCPUs (Intel Xeon), summing to 11 min.", "Our DFT code, r²SCAN+SOC single point with band energies, 2 runs (21 atoms, 36 k-points): 5.7 min (bands at 12 k-points) and 72 min (with a search for the band edges over many further k-points) on 16 vCPUs (Intel Xeon).", "Together these used 32 vCPU-hours."]}}